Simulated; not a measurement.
{"formula": "SrIrIO6", "space_group": "P312", "property": "relaxed structure and formation energy", "method": {"name": "r²SCAN", "program": "dft", "known_error": "On oxides and halides in our tests, it missed measured formation enthalpies by 0.07 eV per atom and volumes by 1% on average. Its competing phases and elements may have used any of our builds. Put on one zero, their energies agreed within 0.13 meV per atom in nine of ten, but about one magnetic run in fifty ended in another state."}, "notes": ["A learned potential took the relaxation's first steps, and DFT finished it. No distortion of lower symmetry was looked for, except any that an order of spins or orbitals brings, so the crystal may be unstable against one.", "The values with spin–orbit coupling rest on a further run, with no atom moved. All the others leave it out.", "The hull is built from a list of measured and predicted phases of these elements, in the same method. Most of those were relaxed by a learned potential and then loosely by DFT, which in a few left the potential's cell as it was.", "In our tests the cohesive energies of 22 transition metals missed by 0.4 eV per atom on average, and a compound carries its elements' errors in proportion.", "Our list of phases has no other structure of this formula, so none was compared.", "In our tests on compounds of Rh, Ir, Pd, Pt or Au with oxygen or a halogen, the gap in r²SCAN was typically 30 to 50% narrower than HSE06's, which may itself be too wide.", "With spin–orbit coupling a gap in r²SCAN is usually too narrow, so it needn't be nearer the real one than the gap without."], "structure": {"cell": {"a": 5.273, "c": 5.343}, "sites": [["Sr", "1a", 0, 0, 0], ["Ir", "1d", "1/3", "2/3", 0.5], ["I", "1f", "2/3", "1/3", 0.5], ["O", "6l", 0.3724, 0.011, 0.6993]], "relaxed_in": "r²SCAN", "before_relaxation": {"source": "a calculated one from the Alexandria database", "space_group": "P312", "cell": {"a": 5.366, "c": 5.373}, "sites": [["Sr", "1a", 0, 0, 0], ["Ir", "1d", "1/3", "2/3", 0.5], ["I", "1f", "2/3", "1/3", 0.5], ["O", "6l", 0.3682, 0.0012, 0.7012]]}}, "values": {"formation_energy_eV_per_atom": -1.226, "energy_above_hull_meV_per_atom": 65, "cohesive_energy_eV_per_atom": 4.25, "band_gap_eV": 1.33, "gap_is_direct": false, "least_direct_gap_eV": 1.61, "density_g_per_cm3": 6.49, "volume_Å3_per_atom": 14.3, "magnetic_order": "none", "formation_energy_with_spin_orbit_eV_per_atom": -1.225, "band_gap_with_spin_orbit_eV": 1.09, "least_direct_gap_with_spin_orbit_eV": 1.26, "dimensions_of_bonding": 3, "is_polar": false, "nearest_neighbours_Å": {"I–O": 1.95, "Ir–O": 2.02, "Sr–O": 2.52}, "neighbours": {"Sr": "6 O at 2.52 Å [SrO₆ octahedron, angles 84 to 98°]", "Ir": "6 O at 2.02 Å [IrO₆ octahedron, angles 78 to 95°]", "I": "6 O at 1.95 Å [IO₆ octahedron, angles 82 to 93°]", "O": "1 I at 1.95 Å, 1 Ir at 2.02 Å (I–O–Ir 100°) and 1 Sr at 2.52 Å"}, "lowest_mixture_of_other_formulas": [{"formula": "Sr(IO3)2", "space_group": "P-1", "share_of_atoms": 0.375, "formation_energy_eV_per_atom": -1.135}, {"formula": "IrO2", "space_group": "P4_2/mnm", "share_of_atoms": 0.333, "formation_energy_eV_per_atom": -0.949, "structure_is_from": "the Materials Project"}, {"formula": "Sr5I2O12", "space_group": "Pnma", "share_of_atoms": 0.264, "formation_energy_eV_per_atom": -2.079, "structure_is_by_analogy": true}, {"formula": "O2", "space_group": "C2/m", "share_of_atoms": 0.028, "formation_energy_eV_per_atom": -0.028, "structure_is_from": "the Materials Project"}], "energy_above_that_mixture_meV_per_atom": 65}, "notes_on_the_results": {"notes": ["Through its 6 O, Sr shares corners with 6 Ir and 6 I. Through its 6 O, Ir shares edges with 3 I, and corners with 6 Sr. Through its 6 O, I shares edges with 3 Ir, and corners with 6 Sr.", "The formation energy is relative to fcc Sr (ferromagnetic in r²SCAN, unlike the real metal; the moments lower that metal by about 8 meV per Sr atom), fcc Ir, solid I₂ and O₂ molecules.", "No moments survive from a start with parallel spins.", "The band gap is indirect, from M to Γ. The least direct gap lies at Γ."]}, "run_times": {"relaxation_and_ground_state": ["The learned potential PET-MAD, first guess at the structure, which DFT may not use (9 atoms): 12 s on 4 vCPUs (AMD EPYC).", "r²SCAN single point, 3 runs (9 atoms): from 10 s (4×4×4 k-mesh) to 25 s (7×7×7 k-mesh) on 4 vCPUs (Intel Xeon), summing to 52 s.", "r²SCAN relaxation (9 atoms, 150 k-points, 8 steps): 22 s on 4 vCPUs (Intel Xeon).", "r²SCAN single point with band energies, 2 runs (9 atoms, 81 k-points): 9 s (bands at 9 k-points) and 18 s (bands at 66 k-points) on 4 vCPUs (Intel Xeon).", "r²SCAN+SOC single point with band energies (9 atoms, 4×4×4 k-mesh, bands at 10 k-points): 24 s on 4 vCPUs (Intel Xeon).", "r²SCAN+SOC single point with band energies (9 atoms, 4×4×4 k-mesh, with a search for the band edges over many further k-points): 12 s on 16 vCPUs (Intel Xeon).", "Together these used 12 vCPU-minutes."]}}